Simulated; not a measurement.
{"material": "amorphous Sn₈₀Zr₁₄Zn₆ oxide", "nominal_atomic_percent": {"O": 65.99, "Sn": 27.21, "Zn": 2.04, "Zr": 4.76}, "how_its_cells_were_made": "The learned potential PET-MAD-S 1.6 cooled 6 melts of about 100 atoms (starting temperature 3000 to 3600 K) at 66 to 79 K/ps, with its pressure corrected to DFT's, to 45% of their starting temperature, and then to 300 K in a few ps. VASP, in r²SCAN+rVV10 without spin, then relaxed each glass's atoms and volume at 0 K. Springs kept the hot anions from pairing. So fast a quench leaves more disorder than a real glass has, and the composition may really crystallise or unmix.", "cell": "Number 6 of 6. One cell's values scatter about the glass's.", "atoms_in_the_cell": {"O": 66, "Sn": 27, "Zn": 2, "Zr": 5}, "structure": {"method": "A learned potential's quench, last relaxed in r²SCAN+rVV10 by our DFT code.", "cubic_cell_side_angstrom": 10.858, "positions_angstrom": {"O": [[8.62, 6.16, 10.75], [10.21, 3.61, 0.52], [0.27, 8.67, 8.09], [2.08, 2.22, 4.27], [3.77, 1.57, 9.47], [1.16, 4.44, 3.39], [9.58, 8.26, 6.3], [3.0, 4.43, 9.14], [2.28, 2.13, 0.48], [10.29, 9.1, 2.07], [2.01, 7.61, 1.79], [4.3, 7.23, 6.17], [5.86, 2.9, 10.72], [1.73, 10.62, 1.68], [0.32, 2.04, 2.55], [6.53, 5.99, 9.22], [9.52, 8.71, 10.33], [6.9, 2.01, 3.8], [9.03, 1.16, 8.88], [7.59, 3.95, 5.93], [0.56, 6.26, 10.3], [6.24, 0.13, 9.95], [2.86, 4.29, 6.01], [1.55, 8.96, 10.42], [4.22, 2.85, 2.05], [3.28, 9.67, 4.01], [3.58, 7.16, 9.22], [0.25, 4.64, 6.01], [4.91, 8.19, 1.97], [7.44, 3.89, 1.94], [3.16, 10.08, 8.86], [4.96, 2.97, 5.49], [0.12, 3.7, 8.67], [5.09, 5.3, 0.71], [7.25, 6.47, 2.57], [4.2, 0.46, 6.38], [4.02, 10.16, 0.58], [0.71, 7.4, 4.85], [8.06, 3.76, 9.17], [8.92, 6.28, 4.64], [9.91, 2.27, 6.03], [5.35, 9.24, 7.5], [10.44, 6.62, 2.2], [8.6, 9.21, 4.32], [7.89, 1.59, 0.75], [7.54, 9.21, 1.97], [9.2, 5.9, 8.01], [5.73, 5.12, 4.0], [2.38, 9.04, 6.57], [9.07, 0.76, 2.9], [5.39, 5.16, 7.18], [9.38, 3.62, 3.61], [1.77, 2.35, 7.23], [3.44, 6.16, 3.68], [6.27, 1.75, 7.85], [6.36, 8.28, 10.2], [10.49, 10.84, 7.06], [5.87, 0.28, 2.21], [0.56, 0.6, 9.46], [2.56, 4.63, 1.05], [0.69, 10.62, 4.58], [7.12, 7.29, 7.19], [8.16, 9.42, 8.2], [1.28, 6.44, 7.55], [7.53, 0.29, 5.66], [6.09, 9.19, 4.84]], "Sn": [[0.46, 9.34, 6.0], [3.17, 9.25, 2.14], [7.37, 4.97, 7.67], [0.17, 3.12, 4.66], [1.69, 4.49, 7.62], [10.37, 6.44, 6.31], [7.65, 9.1, 6.25], [1.39, 6.39, 3.27], [7.33, 1.87, 9.66], [7.36, 10.66, 3.56], [9.95, 10.11, 8.89], [4.87, 0.21, 8.4], [3.23, 2.15, 5.87], [2.16, 3.05, 2.26], [0.21, 7.89, 0.6], [4.22, 9.26, 5.67], [2.14, 8.33, 8.51], [5.11, 6.27, 2.4], [5.21, 7.13, 8.04], [0.07, 10.84, 2.78], [9.92, 4.87, 9.93], [10.69, 1.84, 7.81], [6.11, 2.28, 1.89], [6.71, 2.08, 5.86], [9.24, 2.61, 1.86], [6.0, 9.66, 0.73], [4.39, 5.33, 5.43]], "Zn": [[2.51, 5.9, 10.45], [6.95, 5.08, 0.23]], "Zr": [[3.83, 3.34, 10.65], [8.79, 7.77, 2.92], [2.32, 0.26, 10.45], [7.98, 7.63, 9.34], [7.79, 4.82, 3.9]]}}, "density": {"method": "The volume that VASP's r²SCAN+rVV10 gave after the learned potential's quench.", "known_error": "It was 4% from the measured density (root mean square) in 45 oxide glasses and dense films.", "g_per_cm3": 6.29}, "thermal_conductivity": {"method": "Calculated by the harmonic theory of Allen and Feldman, in r²SCAN+rVV10 without spin, by our plane-wave PAW DFT code. That relaxed the cell's atoms again at its volume, to 0.003 eV/Å, and found its force constants by perturbation theory, at 500 eV and Γ. They were interpolated to 4×4×4 wavevectors, with the long-ranged forces of the Born charges. A mode's diffusivity sums its couplings to the others by the heat flux, and we gave that sum's delta function a Gaussian's standard deviation of 1.1 meV, which is four spacings of the lower half of the modes. The modes have Bose–Einstein statistics, and the structure is frozen at every temperature. Anharmonicity, the long free paths of sound waves, any electrons' heat and a film's interfaces are left out.", "known_error": "It usually reads low, and it failed its check on films. For about 55 bulk oxide glasses at room temperature, it gave a median 0.8 of the measured value, and 0.65 to 1.1 for eight in ten. About a quarter of those were measured as diffusivities, which we multiplied by our own heat capacities. For 19 oxide and nitride films the median was 0.8 too, but that range was 0.5 to 1.6, and it predicted the changes between one laboratory's films no better than assuming none. In–Zn and In–Ga–Zn oxides read 0.45 to 0.75, and no oxide of Hf or Zr could be checked. Other temperatures are nearly unchecked, and the cold values can be much lower still, as Si₃N₄'s was at 100 K.", "at_300_k_w_per_m_k": 0.827, "along_x_y_and_z_at_300_k_w_per_m_k": [0.839, 0.802, 0.84], "by_temperature_w_per_m_k": {"100 K": 0.437, "150 K": 0.591, "200 K": 0.698, "250 K": 0.774, "300 K": 0.827, "400 K": 0.893, "500 K": 0.93, "600 K": 0.952}}, "dielectric_response": {"method": "Perturbation theory in r²SCAN+rVV10 by our DFT code, on a shifted 2×2×2 mesh, with the ions' part from the harmonic modes at Γ. One soft mode can dominate that part in a cell.", "known_error": "These weren't themselves checked against measurements. In 356 oxide cells both constants were a median 2% above those of a method in VASP, whose static constant erred by about 25% against measured oxides. That one was 1.6 to 1.8 times too high for five of nine films with much La or Zr, and only 0.4 to 0.6 of the four highest measured constants, those of Nb₂O₅, SrTa₂O₆, LaLuO₃ and a bismuth borate.", "electronic_dielectric_constant": 4.3, "static_dielectric_constant": 14.0, "mean_born_charges_e": {"O": -2.15, "Sn": 4.17, "Zn": 2.34, "Zr": 4.88}}, "run_times": ["r²SCAN+rVV10 relaxation, perturbation theory with a field and Allen–Feldman sums in our DFT code (100 atoms): 593 s on 16 vCPUs (AMD EPYC)."]}